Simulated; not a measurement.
{"title": "On Ru(0001) with an adatom, one Ru atom takes 3 acac", "sort": "ligands on a metal's adatom", "process": "A model of a step in thermal atomic layer etching. Materials and reagents are varied systematically, so this pair needn't be a known or workable etch.", "surface": "Ru(0001) with an adatom. The reacting atom is the added Ru. It starts with 3 Ru as neighbours.", "notation": "Each energy is that of its equation's right side less the left, so it's negative where energy is released. What isn't in square brackets is a gas. acac is acetylacetonate.", "series": [{"series": "On metals with an adatom, a metal atom takes 3 acac", "what_changes": "the surface", "here": "Ru(0001) with an adatom"}, {"series": "On Ru(0001) with an adatom, one Ru atom takes 3 of an anionic ligand", "what_changes": "the ligand", "here": "acac"}, {"series": "On Ru(0001) with an adatom, one Ru atom takes one acac after another", "what_changes": "their number", "here": 3}], "method": {"slab": "The slab was cut from the crystal at r²SCAN+rVV10's lattice, with 3 atomic layers, of which the lowest is held at the bulk's places. One further atom sits where the crystal would go on. For this record DFT relaxed all but the 25 held atoms of the slab's 76 (Ru₇₆), in a periodic cell of 13.49 by 13.49 Å at 60° (1.57 nm²) that is 25 Å high.", "dft": "Plane-wave PAW DFT in our DFT code, with a cutoff of 570 eV (around which the plane waves fade out), a 3×3 mesh of k-points centred on Γ, Gaussian smearing of 0.1 eV and a dipole correction. Each gas is one molecule in a box, at the same cutoff. Structures were converged on r²SCAN+rVV10's own forces, to 0.03 eV/Å unless a doubt says otherwise, by our optimiser, in which a learned potential only chooses the next point. Each energy is then a single point with a search for lower electronic states, magnetic ones included. The values in rev-vdW-DF2 and RPBE are such single points on r²SCAN+rVV10's structures, and not those methods' own minima or saddles. RPBE has no dispersion term, so can put a state that dispersion binds, as it does a large adsorbed molecule, far too high.", "search": "Each changed surface was searched with the potential PET-MAD-S 1.6, learned from r²SCAN without spin, with D3(BJ) added, in 144 to 240 relaxations from random starts, short hot dynamics and ligands placed anew. The lowest forms were then annealed and ranked again by a second learned potential, for further starts. Only forms in which every ligand is whole and bonded to the reacting atom, and no other metal atom has moved by over 1.6 Å, were counted. Each ligand also had to be no more than 0.3 Å further from the adatom than from the terrace. Molecules' shapes and spins were searched with the learned potential OrbMol-v2. DFT relaxed the lowest one or few of each, and its own lowest is given. A lower form may exist.", "crystal": "The bulk crystal is Ru in the space group P6_3/mmc, relaxed in r²SCAN+rVV10, with a 20×20×11 mesh of k-points."}, "known_errors": ["This sort of step hasn't been checked against measurements on surfaces.", "A search with twice the effort and another seed led DFT to a form of one of the changed surfaces over 0.1 eV lower in 11 of 46 repeated cases (by up to 1.33 eV). Those repeats were made without any deeper search. On halides, slabs with 1.5 to 2.1 times the atoms changed 12 cases' energies by 0.076 eV on average (2.1% of their mean size), and by at most 0.22. VASP, on the same structures and where it found the same total moments, changed 26 cases' energies by 0.035 eV on average (1.3% of their mean size), and by at most 0.18. A finer k-mesh changed 24 cases' energies by 0.007 eV on average (0.2% of their mean size), and by at most 0.08.", "Molecules and crystals passed our check of the changes between like cases, against measured or tabulated enthalpies, which include the vibrations that these energies lack. r²SCAN+rVV10's mean errors, with their shares of the enthalpies' mean size, were 0.17 eV (5%) for 19 sublimations of halides, 0.10 eV (9%) for 13 gaseous dimers and adducts, 0.31 eV (33%) for 9 gas reactions that each exchange two to four F for Cl (half of it from InF₃ alone) and 0.33 eV (35%) for 4 reactions that form gaseous acetylacetonates. In the first two groups its values mostly lie above the enthalpies. On r²SCAN+rVV10's structures the four shares were 4, 8, 50 and 52% in HSE06-D3(BJ); 11, 10, 39 and 46% in rev-vdW-DF2; 43, 42, 41 and 53% in RPBE; 4, 5, 35 and 24% in ωB97M-V.", "Energies are electronic ones, extrapolated to no smearing, with no zero-point, thermal or entropy terms and no spin–orbit coupling. They hold for this slab and coverage, and the slab's size wasn't varied for this case.", "These are differences between minima. No barrier was calculated, nor any decomposition of the ligands, and each gas is the one written molecule, though some would condense or form larger ones."], "doubts": ["Some of these results are doubtful; see the notes after them."], "values": [{"quantity": "energy to take up the last ligand from its acid", "definition": "[the surface with 2 acac on its Ru atom] + Hacac → [the surface with 3 acac on its Ru atom] + 0.5 H₂", "eV": {"r²SCAN+rVV10": -1.27, "rev-vdW-DF2": -0.85, "RPBE": 1.14}, "agreement": "The 2 methods with dispersion agree on the sign, and span 0.42 eV, or 33% of r²SCAN+rVV10's value. RPBE, without dispersion, has the opposite sign to r²SCAN+rVV10."}, {"quantity": "energy for the atom to leave with its ligands", "definition": "[the surface with 3 acac on its Ru atom] → [the surface without its Ru atom] + Ru(acac)₃", "eV": {"r²SCAN+rVV10": 4.42, "rev-vdW-DF2": 3.62, "RPBE": -1.65}, "agreement": "The 2 methods with dispersion agree on the sign, and span 0.80 eV, or 18% of r²SCAN+rVV10's value. RPBE, without dispersion, has the opposite sign to r²SCAN+rVV10."}, {"quantity": "energy of the whole removal from this site", "definition": "[the starting surface] + 3 Hacac → [the surface without its Ru atom] + Ru(acac)₃ + 1.5 H₂", "eV": {"r²SCAN+rVV10": -0.87, "rev-vdW-DF2": -0.57, "RPBE": 0.03}, "agreement": "The 2 methods with dispersion agree on the sign, and span 0.30 eV, or 34% of r²SCAN+rVV10's value."}, {"quantity": "energy of the whole removal from the bulk crystal", "definition": "[one Ru atom's share of the bulk crystal] + 3 Hacac → Ru(acac)₃ + 1.5 H₂", "eV": {"r²SCAN+rVV10": 0.86, "rev-vdW-DF2": 1.16, "RPBE": 1.62}, "agreement": "The 2 methods with dispersion agree on the sign, and span 0.30 eV, or 35% of r²SCAN+rVV10's value. RPBE, without dispersion, has the same sign as r²SCAN+rVV10."}], "notes": ["In rev-vdW-DF2 the atoms' moments differ much from r²SCAN+rVV10's in the starting surface, the surface with 2 acac on its Ru atom and the surface with 3 acac on its Ru atom.", "In RPBE the atoms' moments differ much from r²SCAN+rVV10's in the starting surface and the surface with 3 acac on its Ru atom."], "states": {"about": "All of these are r²SCAN+rVV10's, unless a key names another method. An atom's number is its place in the cell, and a bonded neighbour is any atom within about 1.3 times the sum of the covalent radii. Atoms' moments are Hirshfeld's. Where a molecule has no bound empty level, its LUMO is a state of its box. A d band's centre is taken from 10 eV below the Fermi level to 5 eV above. The dipole is the whole cell's, and is positive where its positive end is on top. Numbers differ from state to state. Positions are those of the reacting atom, its ligands and their bonded neighbours, or of the atoms around a vacancy, with the vacuum along +z.", "each": [{"state": "the starting surface", "formula": "Ru₇₆", "bonded_neighbours_Å": {"Ru76": "Ru69 2.41, Ru64 2.41, Ru68 2.41"}, "bonds_that_tie_it_to_the_surface_Å": {"Ru76": [2.41, 2.41, 2.41]}, "bader_charges_e": {"Ru76": 0.0}, "moments_muB": {"cell": 2.05, "Ru76": 1.57}, "work_function_eV": 4.77, "d_band_centres_from_the_fermi_level_eV": {"Ru76": -1.47}, "dipole_e_Å": 0.26, "positions_Å": "Ru64 10.79 4.57 10.15; Ru68 9.35 7.06 10.15; Ru69 12.23 7.06 10.15; Ru76 10.79 6.23 11.90"}, {"state": "the surface with 2 acac on its Ru atom", "formula": "Ru₇₆C₁₀H₁₄O₄", "other_starts_relaxed_by_dft_lie_higher_by_eV": [0.01, 0.01, 0.24], "bonded_neighbours_Å": {"Ru76": "O77 2.01, O83 2.04, O97 2.07, O91 2.07, Ru64 2.55, Ru69 2.61, Ru68 3.06"}, "bonds_that_tie_it_to_the_surface_Å": {"Ru76": [2.55, 2.61, 3.06]}, "ligands'_bonds_to_metal_atoms_Å": ["acac: O77–Ru76 2.01, C80–Ru63 2.31, C81–Ru63 2.39, O83–Ru68 2.20, O83–Ru76 2.04", "acac: O91–Ru65 2.24, O91–Ru76 2.07, C94–Ru70 2.31, C95–Ru74 2.19, O97–Ru69 2.11, O97–Ru76 2.07"], "rise_from_its_starting_place_Å": 0.34, "bader_charges_e": {"Ru76": 0.99, "O77": -1.16, "O83": -1.12, "O91": -1.13, "O97": -1.06, "sum over the ligands": -2.07}, "moments_muB": {"cell": 0.94, "Ru76": 0.68, "O77": 0.0, "O83": 0.02, "O91": 0.02, "O97": 0.01}, "work_function_eV": 3.88, "d_band_centres_from_the_fermi_level_eV": {"Ru76": -1.27}, "dipole_e_Å": 1.08}, {"state": "the surface with 3 acac on its Ru atom", "formula": "Ru₇₆C₁₅H₂₁O₆", "other_starts_relaxed_by_dft_lie_higher_by_eV": [0.05, 0.13], "bonded_neighbours_Å": {"Ru76": "O105 2.01, O111 2.04, O91 2.10, O83 2.15, Ru69 2.44, Ru64 2.89, Ru68 3.14"}, "bonds_that_tie_it_to_the_surface_Å": {"Ru76": [2.44, 2.89, 3.14]}, "ligands'_bonds_to_metal_atoms_Å": ["acac: O77–Ru67 2.14, C80–Ru72 2.25, O83–Ru68 2.21, O83–Ru76 2.15", "acac: O91–Ru64 2.10, O91–Ru76 2.10, C94–Ru59 2.25, O97–Ru60 2.16", "acac: O105–Ru76 2.01, C108–Ru70 2.30, O111–Ru65 2.27, O111–Ru76 2.04"], "rise_from_its_starting_place_Å": 0.44, "bader_charges_e": {"Ru76": 0.94, "O77": -1.2, "O83": -1.17, "O91": -1.16, "O97": -1.18, "O105": -1.18, "O111": -1.14, "sum over the ligands": -2.45}, "moments_muB": {"cell": 0.66, "Ru76": 0.48, "O77": 0.0, "O83": 0.0, "O91": 0.02, "O97": 0.0, "O105": 0.0, "O111": 0.01}, "work_function_eV": 3.25, "d_band_centres_from_the_fermi_level_eV": {"Ru76": -1.13}, "dipole_e_Å": 1.64, "positions_Å": "Ru59 9.41 2.31 10.19; Ru60 12.16 2.29 10.13; Ru64 10.80 4.65 10.09; Ru65 13.48 4.66 10.14; Ru67 6.71 6.98 10.14; Ru68 9.46 7.02 10.12; Ru69 12.14 7.02 10.07; Ru70 14.85 7.02 10.19; Ru72 8.08 9.35 10.19; Ru76 11.57 6.31 12.33; O77 6.81 6.99 12.27; C78 6.82 8.25 12.48; C79 5.60 8.88 13.10; C80 8.01 9.06 12.42; C81 9.36 8.58 12.37; C82 10.42 9.53 12.80; O83 9.65 7.29 12.31; H84 4.71 8.29 12.87; H85 5.45 9.91 12.78; H86 5.75 8.88 14.18; H87 7.90 10.06 12.81; H88 11.33 9.56 12.14; H89 10.84 9.18 13.74; H90 10.04 10.55 12.90; O91 10.69 4.41 12.17; C92 9.56 3.71 12.22; C93 8.34 4.42 12.70; C94 9.67 2.28 12.42; C95 10.93 1.67 12.76; C96 10.91 0.60 13.81; O97 12.04 1.99 12.26; H98 7.96 5.25 12.05; H99 8.61 5.00 13.59; H100 7.52 3.74 12.92; H101 8.80 1.82 12.88; H102 10.45 0.97 14.73; H103 11.92 0.24 14.01; H104 10.29 -0.23 13.46; O105 12.66 7.83 13.05; C106 13.93 7.94 12.94; C107 14.54 9.18 13.51; C108 14.80 6.91 12.49; C109 14.44 5.52 12.43; C110 15.43 4.52 12.96; O111 13.21 5.09 12.36; H112 13.90 10.05 13.31; H113 14.62 9.06 14.60; H114 15.53 9.37 13.09; H115 15.85 7.08 12.71; H116 15.50 4.66 14.05; H117 15.10 3.50 12.76; H118 16.44 4.66 12.56"}, {"state": "Hacac", "formula": "C₅H₈O₂", "bonded_neighbours_Å": {"H1": "O8 1.03"}, "bader_charges_e": {"H1": 0.65, "O8": -1.2}}, {"state": "H₂", "formula": "H₂", "bonded_neighbours_Å": {"H1": "H2 0.74"}, "bader_charges_e": {"H1": 0.0, "H2": 0.0}}, {"state": "the surface without its Ru atom", "formula": "Ru₇₅", "work_function_eV": 5.07, "dipole_e_Å": 0.0}, {"state": "Ru(acac)₃", "formula": "RuC₁₅H₂₁O₆", "bonded_neighbours_Å": {"Ru1": "O8 1.99, O2 1.99, O36 2.00, O16 2.00, O30 2.01, O22 2.01"}, "bader_charges_e": {"Ru1": 1.73, "O2": -1.14, "O8": -1.14, "O16": -1.15, "O22": -1.15, "O30": -1.15, "O36": -1.15}, "moments_muB": {"molecule": 1.0, "Ru1": 0.79}, "homo_lumo_gap_eV": {"r²SCAN+rVV10": 0.85}, "positions_Å": "Ru1 10.14 9.71 10.38; O2 11.56 11.03 9.90; C3 11.42 11.88 8.96; C4 12.60 12.79 8.77; C5 10.30 12.02 8.13; C6 9.12 11.26 8.16; C7 8.02 11.55 7.18; O8 8.86 10.31 8.98; H9 12.77 13.35 9.69; H10 12.45 13.49 7.95; H11 13.49 12.20 8.58; H12 10.35 12.79 7.37; H13 8.27 12.38 6.52; H14 7.10 11.78 7.72; H15 7.83 10.65 6.59; O16 10.91 8.44 9.04; C17 12.04 7.85 9.20; C18 12.50 7.09 8.00; C19 12.80 7.83 10.37; C20 12.44 8.40 11.60; C21 13.32 8.20 12.80; O22 11.38 9.07 11.83; H23 13.47 6.62 8.15; H24 12.55 7.76 7.14; H25 11.77 6.32 7.75; H26 13.72 7.27 10.34; H27 13.68 9.17 13.15; H28 14.18 7.56 12.58; H29 12.74 7.76 13.61; O30 8.77 8.34 10.90; C31 7.69 8.62 11.50; C32 6.71 7.49 11.62; C33 7.37 9.87 12.08; C34 8.21 10.98 12.14; C35 7.78 12.20 12.90; O36 9.38 11.07 11.62; H37 5.82 7.76 12.19; H38 7.20 6.64 12.10; H39 6.42 7.17 10.62; H40 6.42 9.95 12.58; H41 8.48 12.38 13.72; H42 6.77 12.10 13.30; H43 7.84 13.07 12.24"}]}, "notes_on_the_results": {"doubts": ["In the surface with 3 acac on its Ru atom the ligands come within 2.4 Å of their periodic images, so its energy is that of a crowded layer.", "The program warned of the electronic state or energy of the surface with 3 acac on its Ru atom (unconfirmed state)."]}, "run_times": ["r²SCAN+rVV10 relaxation in our DFT code, with the learned potential PET-MAD choosing the steps, 8 runs (76 to 118 atoms): 628 to 3,910 s each on 32 vCPUs (AMD EPYC, Intel Xeon).", "r²SCAN+rVV10 single point in our DFT code, with a search for lower electronic states, 8 runs (76 to 118 atoms): 625 to 3,143 s each on 32 vCPUs (AMD EPYC, Intel Xeon).", "rev-vdW-DF2 single point in our DFT code, with a search for lower electronic states, 3 runs (76 to 118 atoms): 270 to 704 s each on 32 vCPUs (AMD EPYC, Intel Xeon).", "RPBE single point in our DFT code, with a search for lower electronic states, 3 runs (76 to 118 atoms): 282 to 447 s each on 32 vCPUs (AMD EPYC).", "search for low forms with the learned potential PET-MAD and D3(BJ), 4 runs (75 to 118 atoms): 1,035 to 3,550 s each on 16 vCPUs (AMD EPYC).", "anneals by molecular dynamics, and relaxations with a learned potential, and not DFT, 3 runs (75 to 118 atoms): 95 to 162 s each on one shared H100.", "search for a molecule's low forms with the learned potential OrbMol-v2, 3 runs (2 to 43 atoms): 16 to 1,965 s each on 8 vCPUs (AMD EPYC).", "r²SCAN+rVV10 relaxation of a molecule in our DFT code, with the learned potential OrbMol-v2 choosing the steps, 3 runs (2 to 43 atoms): 10 to 1,264 s each on 16 vCPUs (AMD EPYC).", "r²SCAN+rVV10 single point of a molecule in our DFT code, with a search for lower electronic states, 2 runs (2 to 15 atoms): 37 to 48 s each on 8 vCPUs (AMD EPYC).", "rev-vdW-DF2 single point of a molecule in our DFT code, with a search for lower electronic states, 2 runs (2 to 15 atoms): 16 to 30 s each on 8 vCPUs (AMD EPYC).", "RPBE single point of a molecule in our DFT code, with a search for lower electronic states, 2 runs (2 to 15 atoms): 8 to 18 s each on 8 vCPUs (AMD EPYC).", "r²SCAN+rVV10 relaxation in our DFT code, with the learned potential PET-MAD choosing the steps (75 atoms): 186 s on 16 vCPUs (AMD EPYC).", "r²SCAN+rVV10 single point in our DFT code, with a search for lower electronic states (75 atoms): 2,138 s on 16 vCPUs (AMD EPYC).", "rev-vdW-DF2 single point in our DFT code, with a search for lower electronic states (75 atoms): 595 s on 16 vCPUs (AMD EPYC).", "RPBE single point in our DFT code, with a search for lower electronic states (75 atoms): 503 s on 16 vCPUs (AMD EPYC).", "r²SCAN+rVV10 single point of a molecule in our DFT code, with a search for lower electronic states (43 atoms): 295 s on 16 vCPUs (AMD EPYC).", "rev-vdW-DF2 single point of a molecule in our DFT code, with a search for lower electronic states (43 atoms): 135 s on 16 vCPUs (AMD EPYC).", "RPBE single point of a molecule in our DFT code, with a search for lower electronic states (43 atoms): 93 s on 16 vCPUs (AMD EPYC).", "r²SCAN+rVV10 single point of the bulk crystal in our DFT code, with a search for lower electronic states (2 atoms): 7 s on 16 vCPUs (AMD EPYC).", "rev-vdW-DF2 single point of the bulk crystal in our DFT code, with a search for lower electronic states (2 atoms): 6 s on 16 vCPUs (AMD EPYC).", "RPBE single point of the bulk crystal in our DFT code, with a search for lower electronic states (2 atoms): 5 s on 16 vCPUs (AMD EPYC)."]}